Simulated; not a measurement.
{"formula": "ZnMnSnO4", "space_group": "P4_122", "property": "effective masses", "method": {"name": "r²SCAN+U without spin–orbit coupling or phonons, as the bare bands' conductivity masses, averaged over each edge's carriers at 300 K", "program": "The DFT code and BoltzTraP2 26.3.1"}, "notes": ["A carrier's mass is the harmonic mean over directions.", "The distance to the next band is the least at one k-point, among the states within 0.1 eV of the edge.", "The moments are held in their order, which a real crystal may have lost at 300 K. Another order, even of nearly the same energy, can halve or double a heavy mass.", "Values are capped at 50 mₑ. A heavier mass is only rough, and the interpolation's noise can make it far too light.", "These masses can depend strongly on the U, and with the same U two codes differed by a quarter in one of our tests. Real carriers in such a crystal may hop as small polarons, which are left out.", "The remaining notes are on the crystal's structure and ground state.", "In our tests on oxides of divalent Mn or Ni, the gap in r²SCAN with a U was mostly too narrow, by up to 1.8 eV.", "r²SCAN+U can choose the wrong magnetic order, or give one to a crystal that really has none."], "caution": "Some of these results are doubtful; see the notes after them.", "values": {"electron_mass_mₑ": 0.28, "electron_masses_by_direction_mₑ": {"in the ab plane": 0.28, "along c": 0.29}, "electron_density_of_states_mass_mₑ": 0.28, "effective_density_of_conduction_states_at_300_K_per_cm3": 3.6e+18, "distance_to_the_next_conduction_band_of_its_spin_eV": 2.48, "hole_mass_mₑ": 45, "hole_masses_by_direction_mₑ": {"in the ab plane": "over 50", "along c": 27}, "hole_density_of_states_mass_mₑ": 36, "effective_density_of_valence_states_at_300_K_per_cm3": 5.5e+21, "distance_to_the_next_valence_band_of_its_spin_eV": 0.0}, "structure": {"cell": {"a": 6.223, "c": 8.7}, "sites": [["Zn", "4c", 0.2573, 0.2573, 0.375], ["Mn", "4a", 0, 0.2263, 0], ["Sn", "4b", 0.5, 0.2362, 0], ["O", "8d", 0.0098, 0.2628, 0.7494], ["O", "8d", 0.262, 0.4779, 0.9884]], "relaxed_in": "r²SCAN+U (U = 1.7 eV on Mn)", "starting_structure": "a calculated one from the Open Quantum Materials Database"}, "ground_state": {"method": "r²SCAN+U", "program": "dft", "energy_above_hull_meV_per_atom": 11, "magnetic_order": "antiferromagnetic"}, "notes_on_the_results": {"notes": ["Holes: 69 mₑ in the ab plane and 27.1 along c, with a harmonic mean of 45.5. Their density-of-states mass, with all bands and valleys, is 36.3 mₑ. At the edge's own wavevector, the next band of its spin lies 0.02 eV lower. Among the states within 0.1 eV of the edge, that vertical distance falls to zero.", "The gap of these bands, 0.94 eV, is well under HSE06's, 1.89, so a light band's mass is probably too light.", "The magnetic cell is twice as large as the crystal's primitive cell. That folds the bands, so the next band can be the same one, brought from another wavevector.", "The remaining notes are on the crystal's structure and ground state.", "The crystal lies 11 meV per atom above another structure of this formula, one from OQMD in space group P4_122 too but with its atoms arranged differently."], "on_the_method": {"known_error": "We have no test on magnets or on bands as narrow as its holes', whose masses depend strongly on the functional and the U, and whose real carriers often hop as small polarons."}}, "run_times": {"this_property": ["r²SCAN+U single point with band energies, 9 runs (56 atoms, 54 k-points, spin-polarised): from 37 s (bands at 1 k-point) to 8.1 min (bands at 160 k-points) on 16 vCPUs (AMD EPYC), summing to 37 min.", "BoltzTraP2, band interpolation and Boltzmann transport (56 atoms, 18 bands, 127 irreducible k-points): 8 s on 4 vCPUs (AMD EPYC).", "Together these used 9.9 vCPU-hours."]}}